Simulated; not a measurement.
{"formula": "Er3NiGaS7", "space_group": "P6_3", "property": "spontaneous polarisation and its reversal", "method": {"name": "r²SCAN, with a search for a non-polar structure from which the Berry phase could be followed, at 0 K", "program": "Our DFT code, with our own scripts for that search", "known_error": "The error of these figures isn't known, since our tests against measurement counted no such run."}, "notes": ["Of six far references that were found, DFT was given only the two that a learned potential, PET-OMat, chose after relaxing each itself. No value here is the potential's.", "References were sought only in the crystal's primitive cell. An antipolar order that needs a larger cell wasn't tried, and could lie far lower, even below the crystal.", "The search can miss a real ferroelectric, as in our tests it did NaNO₂, which reverses by turning its groups.", "The remaining notes are on the crystal's structure and ground state.", "Er is calculated as trivalent, with its 4f electrons held in the core, so their moment and levels are left out. Its PAW file is pslibrary's, regenerated with an added f projector that was set by agreement with VASP.", "r²SCAN can choose the wrong magnetic order, or give one to a crystal that really has none."], "caution": "Some of these results are doubtful; see the notes after them.", "structure": {"cell": {"a": 9.484, "c": 6.123}, "sites": [["Er", "6c", 0.1559, 0.3766, 0], ["Ni", "2a", 0, 0, 0.3358], ["Ga", "2b", "1/3", "2/3", 0.4273], ["S", "2b", "1/3", "2/3", 0.7933], ["S", "6c", 0.087, 0.567, 0.2671], ["S", "6c", 0.1027, 0.2336, 0.5962]], "relaxed_in": "r²SCAN", "starting_structure": "a calculated one from the Materials Project"}, "values": {"spontaneous_polarisation_μC_per_cm2": null, "switching_barrier_upper_bound_meV_per_atom": null, "polar_well_depth_upper_bound_meV_per_atom": null, "ideal_switching_field_upper_bound_MV_per_cm": null}, "ground_state": {"method": "r²SCAN", "program": "our DFT code", "energy_above_hull_meV_per_atom": 14, "magnetic_order_without_4f_moments": "antiferromagnetic"}, "notes_on_the_results": {"notes": ["Those differ slightly, which adds to the error of any difference between the runs, and can by itself fail a check.", "This run failed a check, so its figures are only in these notes, as calculated, and aren't given as values. The non-polar structure that was found is so distant that, without a firm path to it, it says little of the polar well.", "No polarisation or barrier is given. The reference is a non-polar structure halfway to the reversed crystal, but it came out with no gap, or one under 0.15 eV, which in a magnet may be a failing of the calculation. Each atom is taken straight to a nearby place of its kind in the reversed copy, so routes on which a group turns far, and most on which layers slide, aren't tried.", "Relaxed with its symmetry held, the reference has space group P-1, and came out 223 meV per atom above the crystal.", "With its own axes and origin, it has a = 6.38 Å, b = 9.067 Å, c = 9.274 Å, alpha = 62.45°, beta = 87.57° and gamma = 85°, with Er at 2i (0.1745, 0.7945, 0.7999), Er at 2i (0.308, 0.8322, 0.3919), Er at 2i (0.311, 0.3666, 0.8202), Ni at 1a (0, 0, 0), Ni at 1d (0.5, 0, 0), Ga at 2i (0.2499, 0.4326, 0.242), S at 1b (0, 0, 0.5), S at 1c (0, 0.5, 0), S at 1e (0.5, 0.5, 0), S at 1h (0.5, 0.5, 0.5), S at 2i (0.0552, 0.6031, 0.6156), S at 2i (0.2134, 0.1115, 0.1114), S at 2i (0.2587, 0.7421, 0.1383), S at 2i (0.2822, 0.0984, 0.771) and S at 2i (0.4666, 0.1923, 0.366).", "This reference did relax, but we give no depth for the polar well where a calculation on its route failed or is in doubt.", "The search found only far references, which take a large shear, or a shift of over 1.2 Å for some atom or 0.56 Å as a root mean square. A real crystal may well not switch by so long a route.", "The remaining notes are on the crystal's structure and ground state.", "Without a U, the gap in r²SCAN of a compound with moments on an open d shell can be several times too narrow."]}, "run_times": {"this_property": ["The learned potential PET-OMat, screening of polarisation-switching paths (24 atoms, 6 paths): 55 s on 4 vCPUs (AMD EPYC).", "Our DFT code, r²SCAN relaxation, 4 runs (24 atoms, spin-polarised): from 59 s (24 k-points, 5 steps) to 1.9 min (24 k-points, 10 steps) on 16 vCPUs (Intel Xeon), summing to 5.5 min.", "Our DFT code, r²SCAN single point (24 atoms, 200 k-points, spin-polarised): 2.1 min on 16 vCPUs (Intel Xeon).", "Our DFT code, r²SCAN relaxation, with its SCF unconverged (24 atoms, 24 k-points, spin-polarised, 12 steps): 15 min on 16 vCPUs (Intel Xeon).", "Our DFT code, r²SCAN relaxation (24 atoms, 24 k-points, spin-polarised, 41 steps): 1.8 h on 16 vCPUs (Intel Xeon).", "Together these used 36 vCPU-hours."]}}